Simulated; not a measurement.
{"what": "The least recoil energy that knocks F off a surface, as in sputtering and in the ion step of plasma atomic layer etching", "surface": "α-cristobalite SiO₂(101) with 4.9 F per nm²", "kick": "It's given to the F atom, along the outward normal.", "series": "Other records change the material, its ending, the modifier, its coverage, the kicked atoms or the angle.", "method": "Born–Oppenheimer molecular dynamics in plane-wave PAW DFT, with r²SCAN in VASP, a cutoff of 400 eV and no dipole correction. It has Γ alone, Gaussian smearing of 0.08 eV, whose free energy it follows, and the PAW files F, H, O and Si.", "search": "The kicked atoms are given one common velocity, and the rest start still, at 0 K. Velocity Verlet moves them on VASP's forces, with no thermostat and a time step that keeps each move under about 0.1 Å. As bonds stretch, the electrons are solved again from spin-polarised starts, and a lower state is taken. A trial near the threshold then goes back to about where that state became the lower. The energy that it still gains is added to the outward motion of the kicked atoms and their ligands. A trial ends once the leading atom has turned back, or has come clear, with whatever it carries, by 2.5 Å more than the covalent radii's sum and at least 4 Å, or by 0.8 Å less once it's over the whole slab and pulled by under 0.2 eV/Å. One that does neither in 1.6 ps or 700 steps, or that nears the slab's next image, counts as not leaving. One that is clear counts as leaving if it has energy to spare. That is its kinetic energy along the normal, less the binding that remains and the numerical drift of the total energy, of which a hot molecule, or one with atoms that weren't kicked, is charged only its rise's share. The binding comes from the slab and the fragment calculated apart, each neutral and as it stands. Kicks are tried until one that takes it off and one that doesn't lie within 6%. That assumes that a stronger kick never does less, which can fail where the atom runs into others or can take them with it. Where that seemed likely, a weaker kick was tried too.", "limits": "This is one site and one direction, and counts only the first flight. What leaves is taken to be neutral, and the electrons stay in their lowest state that was found. Their total spin is free to change, which a real flight may be too quick for, and would then cost more. There are no vibrations, which would spread the threshold, and no spin–orbit coupling, which would lower it for a heavy open-shell atom. It isn't the ion energy at which sputtering begins, since an ion passes on only part of its energy, and that has to be turned outwards.", "check_against_measurements": "Three thresholds in r²SCAN were checked against electron-beam damage. A threshold's largest part is the energy to free an atom, which was checked by 24 elements' cohesive energies, without zero-point or spin–orbit terms. In r²SCAN those are a mean of 0.36 eV (6%) off, and the differences between elements 0.51 eV (25%), of which 94% have the right sign. The three thresholds meet the marks that were set beforehand, and those differences miss theirs, of 20%. Neither check has a surface of this sort, so it's unchecked.", "slab": "F₈H₈O₅₆Si₃₂, over 163 Å². The slab was cut from the bulk crystal, with two sheets of tetrahedra. Its lowest layers are held at the bulk's places, and their cut bonds are capped with H. Its top was annealed with the learned potential PET-MAD-S 1.6, and r²SCAN+rVV10 then chose among several forms. Its lattice is r²SCAN+rVV10's, from our DFT code. Its free atoms were relaxed in r²SCAN in VASP, to a largest force of 0.04 eV/Å.", "threshold_in_r²SCAN": {"eV": 8.18, "between_eV": [7.882, 8.315], "found": "where the spare energy vanishes, by interpolation", "the_F_leaves_just_above_it_as": "F", "ratio_to_the_frozen_removal_energy": 1.16}, "the_kicked_atoms": {"about": "In r²SCAN, before the kick. Bonds are judged by distance, up to 1.25 times the covalent radii's sum, but none is counted between a compound's cations, and only one for an H on a non-metal. Bader's charges scatter by about 0.1 e between like atoms.", "kicked_mass_Da": 19.0, "depth_of_the_F_under_the_highest_atom_Å": 0.0, "bonds_to_the_rest_Å": {"F–Si": [1.57]}, "Bader_charges_e": {"the_kicked_F": -0.83, "mean_of_the_atoms_that_hold_it": {"Si": 3.24}}, "the_slab's_gap_on_these_k_points_eV": 7.09}, "frozen_removal_energy": {"about": "The energy to take the kicked atoms far away with every atom frozen, theirs and the slab's, as single points on the r²SCAN structure. The slab and the free atoms are each neutral, and each the lowest that a few starting spins led to. The other methods start from r²SCAN's electronic states, and only rVV10 has long-range dispersion. Nothing relaxes, so it's more than a desorption energy.", "eV": {"r²SCAN": 7.06, "r²SCAN+rVV10": 7.1, "PBEsol": 7.38, "RPBE": 6.74, "HSE06": 6.93}, "the_methods": "agree that it costs energy", "spread_eV": 0.64, "spread_%_of_r²SCAN's": 9.1, "moments_in_r²SCAN_μB": {"free F": 1, "the slab that is left": 1.0}}, "trials_in_r²SCAN": [{"kick_eV": 7.882, "outcome": "F comes clear, but would fall back", "after_fs": 100, "steps_calculated": 48, "highest_rise_Å": 3.03, "kinetic_energy_along_the_normal_eV": 0.09, "binding_that_remains_eV": 0.24, "spare_eV": -0.23, "gained_by_changes_of_spin_state_eV": 0.03, "drift_of_the_total_energy_%_of_the_kick": 0.9}, {"kick_eV": 8.315, "outcome": "F leaves", "after_fs": 70, "steps_calculated": 40, "highest_rise_Å": 3.08, "kinetic_energy_along_the_normal_eV": 0.63, "binding_that_remains_eV": 0.46, "spare_eV": 0.11, "gained_by_changes_of_spin_state_eV": 0.01, "drift_of_the_total_energy_%_of_the_kick": 0.8}, {"kick_eV": 10.18, "outcome": "F leaves", "after_fs": 44, "steps_calculated": 34, "highest_rise_Å": 3.01, "kinetic_energy_along_the_normal_eV": 2.81, "binding_that_remains_eV": 0.33, "spare_eV": 2.41, "gained_by_changes_of_spin_state_eV": 0.15, "drift_of_the_total_energy_%_of_the_kick": 0.7}], "the_slowest_flight_that_left": {"about": "In r²SCAN, after the kick of 8.315 eV. The rise, the kinetic energy and the pull are along the normal, for the centre of mass of the kicked atoms with any ligands that hung on them, less any that have broken away. Their moment is that within the PAW spheres, which hold only part of it.", "columns": ["fs", "rise_Å", "kinetic_energy_eV", "the_cell's_potential_energy_eV", "pull_back_eV_per_Å", "moment_μB"], "rows": [[6.14, 0.53, 6.24, 2.03, 5.16, 0.0], [13.64, 1.06, 3.76, 4.25, 4.1, 0.0], [23.45, 1.58, 2.06, 5.83, 2.31, 0.41], [33.95, 2.01, 1.32, 6.49, 1.17, 0.58], [49.29, 2.51, 0.88, 7.01, 0.64, 0.6], [66.99, 3.0, 0.65, 7.46, 0.32, 0.62]], "hardest_pull_eV_per_Å": 5.19, "at_a_rise_of_Å": 0.45, "as_F_comes_clear": {"angle_from_the_normal_deg": 23, "kinetic_energy_of_its_sideways_motion_eV": 0.12, "kinetic_energy_of_the_slab_eV": 0.16, "largest_move_of_an_atom_of_the_slab_Å": 0.63}}, "least_energy_of_a_particle_that_could_give_the_kick": {"about": "By the kinematics of one elastic head-on collision, from the r²SCAN threshold. They hold only for one direct hit from behind the atom, as by an electron that has crossed a thin foil, and aren't thresholds for a plasma's ions.", "an_ion_eV": {"He": 14.2, "Ne": 8.18, "Ar": 9.36, "Kr": 13.6, "Xe": 18.5}, "an_electron_keV": 66.5}, "tests_of_the_method": {"The frozen removal energy in r²SCAN on a shifted 2×2 mesh": {"eV": 7.06, "difference_eV": 0.0, "difference_%": 0.0}, "The frozen removal energy in r²SCAN with harder or semicore PAW files at 600 eV": {"eV": 7.08, "difference_eV": 0.02, "difference_%": 0.3}}, "structure": {"about": "In Å, with atoms counted from 0.", "cell": [[12.857, 0.0, 0.0], [-2.052, 12.692, 0.0], [0.0, 0.0, 22.2]], "symbols": ["O", "O", "O", "O", "Si", "Si", "Si", "Si", "O", "O", "O", "O", "Si", "Si", "Si", "Si", "O", "O", "O", "O", "O", "O", "O", "O", "Si", "Si", "Si", "Si", "O", "O", "O", "O", "Si", "Si", "Si", "Si", "O", "O", "O", "O", "O", "O", "O", "O", "O", "O", "O", "O", "O", "O", "O", "O", "Si", "Si", "Si", "Si", "O", "O", "O", "O", "Si", "Si", "Si", "Si", "O", "O", "O", "O", "O", "O", "O", "O", "Si", "Si", "Si", "Si", "O", "O", "O", "O", "Si", "Si", "Si", "Si", "O", "O", "O", "O", "H", "H", "H", "H", "H", "H", "H", "H", "F", "F", "F", "F", "F", "F", "F", "F"], "positions": [[7.535, 10.621, 3.332], [5.86, 1.102, 3.332], [11.262, 7.448, 3.332], [2.133, 4.275, 3.332], [8.264, 12.061, 3.355], [6.589, 2.542, 3.355], [-0.866, 8.888, 3.355], [2.862, 5.715, 3.355], [9.266, 0.518, 3.774], [5.539, 3.691, 3.774], [10.942, 10.037, 3.774], [1.812, 6.864, 3.774], [3.929, 9.813, 3.843], [2.254, 0.294, 3.843], [7.656, 6.64, 3.843], [11.383, 3.467, 3.843], [5.402, 9.162, 3.898], [1.675, 12.335, 3.898], [9.129, 5.989, 3.898], [0.0, 2.816, 3.898], [4.058, 11.358, 4.29], [2.383, 1.84, 4.29], [7.785, 8.186, 4.29], [11.512, 5.013, 4.29], [6.907, 9.536, 4.345], [5.232, 0.017, 4.345], [10.634, 6.363, 4.345], [1.505, 3.19, 4.345], [9.48, 12.096, 4.414], [7.806, 2.577, 4.414], [0.351, 8.923, 4.414], [4.078, 5.75, 4.414], [9.104, 1.719, 4.848], [5.376, 4.892, 4.848], [10.778, 11.238, 4.848], [1.649, 8.065, 4.848], [2.952, 9.021, 4.866], [-0.775, 12.194, 4.866], [6.68, 5.848, 4.866], [10.407, 2.675, 4.866], [6.927, 10.151, 5.842], [5.252, 0.632, 5.842], [10.654, 6.978, 5.842], [1.525, 3.805, 5.842], [8.911, 1.137, 6.343], [5.183, 4.31, 6.343], [10.585, 10.656, 6.343], [1.456, 7.483, 6.343], [5.642, 8.456, 7.355], [1.915, 11.628, 7.355], [9.368, 5.283, 7.354], [0.239, 2.109, 7.354], [6.388, 9.889, 7.339], [4.713, 0.369, 7.339], [10.115, 6.715, 7.339], [0.985, 3.542, 7.339], [5.351, 11.046, 7.769], [3.676, 1.527, 7.768], [9.078, 7.873, 7.769], [-0.052, 4.7, 7.768], [9.51, 1.283, 7.84], [5.782, 4.456, 7.84], [-1.671, 10.801, 7.839], [2.055, 7.628, 7.839], [10.981, 0.626, 7.92], [7.252, 3.798, 7.92], [-0.201, 10.144, 7.919], [3.526, 6.971, 7.919], [2.195, 9.178, 8.269], [-1.532, 12.352, 8.267], [5.922, 6.006, 8.268], [9.649, 2.833, 8.267], [5.033, 7.341, 8.342], [1.306, 10.514, 8.342], [8.76, 4.168, 8.341], [12.488, 0.995, 8.341], [7.604, 9.926, 8.399], [5.929, 0.407, 8.399], [11.33, 6.752, 8.399], [2.201, 3.579, 8.399], [5.178, 12.255, 8.824], [3.503, 2.736, 8.824], [8.905, 9.082, 8.824], [-0.224, 5.908, 8.823], [8.53, 0.507, 8.854], [4.802, 3.68, 8.854], [10.206, 10.026, 8.853], [1.076, 6.852, 8.853], [8.755, 12.333, 2.0], [7.08, 2.814, 2.0], [-0.375, 9.16, 2.0], [3.353, 5.987, 2.0], [3.405, 9.703, 2.474], [1.73, 0.184, 2.474], [7.132, 6.53, 2.474], [10.859, 3.357, 2.474], [5.067, 7.907, 9.816], [1.34, 11.08, 9.816], [8.796, 4.734, 9.816], [12.526, 1.561, 9.815], [4.957, 11.688, 10.276], [3.282, 2.167, 10.275], [8.684, 8.515, 10.275], [-0.445, 5.34, 10.275]], "held_atoms": [0, 1, 2, 3, 4, 5, 6, 7, 8, 9, 10, 11, 12, 13, 14, 15, 16, 17, 18, 19, 20, 21, 22, 23, 24, 25, 26, 27, 28, 29, 30, 31, 88, 89, 90, 91, 92, 93, 94, 95], "kicked_atoms": [100], "direction_of_the_kick": [0, 0, 1], "moves_of_over_0.2_Å_by_the_end_of_the_trial_at_8.315_eV": {"O 40": [-0.21, 0.06, 0.03], "O 56": [0.0, -0.22, 0.59], "O 77": [-0.1, -0.16, 0.29], "Si 80": [0.01, 0.01, 0.29], "F 100": [0.23, 0.59, 3.08]}}, "run_times": ["r²SCAN relaxation in VASP (104 atoms): 497 s on 32 vCPUs (AMD EPYC).", "single point in VASP (r²SCAN), 9 runs (103 to 104 atoms): 70 to 313 s each on 32 vCPUs (AMD EPYC).", "single points of a free atom or molecule in VASP, in several spin states (r²SCAN), 2 runs (1 atoms): 45 to 84 s each on 16 vCPUs (AMD EPYC).", "a leg of a r²SCAN trajectory in VASP, 5 runs (104 atoms): 1,692 to 3,845 s each on 32 vCPUs (AMD EPYC, Intel Xeon).", "single points in VASP (r²SCAN, r²SCAN+rVV10, PBEsol, RPBE), 2 runs (103 to 104 atoms): 120 to 203 s each on 32 vCPUs (AMD EPYC).", "single points of a free atom or molecule in VASP, in several spin states (r²SCAN, r²SCAN+rVV10, PBEsol, RPBE) (1 atoms): 59 s on 16 vCPUs (AMD EPYC).", "r²SCAN single point in VASP, with Bader's charges by critic2 (104 atoms): 110 s on 32 vCPUs (AMD EPYC).", "single points in VASP (r²SCAN, HSE06), 2 runs (103 to 104 atoms): 410 to 663 s each on 32 vCPUs (AMD EPYC).", "single points of a free atom or molecule in VASP, in several spin states (r²SCAN, HSE06) (1 atoms): 47 s on 16 vCPUs (AMD EPYC)."]}